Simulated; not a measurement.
{"formula": "CuSbSe2", "space_group": "Pnma", "property": "point defect", "of": {"defect": "interstitial Cu"}, "method": {"name": "HSE06 supercell at one k-point, with the atoms held where r²SCAN+rVV10 left them after a search in PBEsol, and corrected for its size", "program": "VASP 6.6.1, with our DFT code for the band gap and the permittivities, and pydefect 0.10.1 for the correction", "known_error": "This sort of defect wasn't checked systematically, but donors' levels deeper than 0.1 eV were 0.3 eV from measured ones on average, and anion vacancies' 0.5 eV."}, "notes": ["Charges from +3 to −1 were calculated, in a supercell of 64 atoms whose images lie 10.2 Å apart. There, at one mean-value k-point, away from Γ, VASP relaxed ten defect structures with PBEsol, and then, with r²SCAN+rVV10, the best at each charge that the defect held. A relaxation stops, often at its first step in the second functional, once it is predicted to gain under 4 meV more in the first or 8 meV in the second, and that gain is counted. One that runs out of steps may have up to 50 meV left. The size correction (after Kumagai and Oba) uses a static permittivity of 16 to 55 by axis.", "Where Cu has a partly filled d or f shell, its levels are less sure, since its structures and spins come from semilocal functionals, and a hybrid too can misplace such a shell.", "Only its likeliest places were calculated, so a lower one may have been missed. Only the nearest neighbours are listed, so longer bonds may be left out.", "The remaining notes are on the crystal's structure and ground state.", "r²SCAN+rVV10 puts Cu's and Ag's filled d levels too high, so such a compound's gap is typically 0.6 to 1.1 eV too narrow, and can close."], "caution": "Some of these results are doubtful; see the notes after them.", "structure": {"cell": {"a": 6.347, "b": 3.969, "c": 14.923}, "sites": [["Cu", "4c", 0.2462, 0.25, 0.1716], ["Sb", "4c", 0.2749, 0.25, 0.9404], ["Se", "4c", 0.1213, 0.25, 0.3236], ["Se", "4c", 0.3756, 0.25, 0.5972]], "relaxed_in": "r²SCAN+rVV10", "starting_structure": "a calculated one from the Materials Project"}, "values": {"host_band_gap_eV": 1.21, "stable_charges": [1, -1], "further_charges_may_be_stable": true, "transition_levels": [{"charges": "+1/-1", "above_valence_band_eV": 1.15, "below_conduction_band_eV": 0.06}]}, "ground_state": {"method": "r²SCAN+rVV10", "program": "our DFT code", "energy_above_hull_meV_per_atom": 0, "magnetic_order": "none"}, "notes_on_the_results": {"notes": ["VASP then ran HSE06 on three of the defect's structures and on the perfect cell, with the atoms held. Those are the states that were stable in r²SCAN or might become so, with any other spin that lay lowest in PBEsol but that neither of the two could hold, and the hybrid hasn't tested any other charge. The valence-band top is the perfect cell's highest level, moved by r²SCAN's step from its k-point to the true top, and the gap of 1.2 eV is HSE06's by our DFT code. These values leave out spin–orbit coupling, which narrows the ground state's gap by 0.04 eV.", "As the Fermi level rises through the gap, the defect's charge goes from +1 to −1. (+1/−1) lies 1.15 eV above the valence-band top and 0.06 eV below the conduction-band bottom. It takes more than one electron at once, but there the charge 0 lies 0.05 eV higher by a hydrogen-like estimate, so near that a negative U isn't shown.", "Counting from the valence-band top, the study from r²SCAN+rVV10's energies, in the same gap, has (+1/−1) at 1.12 eV.", "At a charge of +1, it has 3 Se at 2.37 to 2.41 Å, 2 Cu at 2.52 Å and 1 Sb at 2.82 Å. At a charge of −1, it has 2 Se at 2.33 to 2.59 Å and 3 Sb at 2.50 to 2.55 Å.", "The level (+1/−1) lies so near the conduction-band bottom that the charge −1 may not be stable."]}, "run_times": {"this_property": ["Our DFT code, r²SCAN single point, 2 runs (16 atoms): 11 s (24 k-points) and 31 s (112 k-points) on 4 vCPUs (AMD EPYC).", "Our DFT code, r²SCAN single point with band energies, 3 runs (16 atoms, 72 k-points): from 9 s (bands at 32 k-points) to 17 s (bands at 95 k-points) on 16 vCPUs (AMD EPYC), summing to 36 s.", "Our DFT code, r²SCAN single point with band energies, 2 runs (16 atoms): 22 s (72 k-points, bands at 6 k-points) and 24 s (64 k-points, bands at 4 k-points) on 4 vCPUs (AMD EPYC).", "Our DFT code, HSE06 single point with band energies (16 atoms, 64 k-points, bands at 3 k-points): 3.3 min on 32 vCPUs (AMD EPYC).", "Our DFT code, HSE06 single point (16 atoms, 64 k-points): 2.2 min on 32 vCPUs (AMD EPYC).", "Our DFT code, r²SCAN DFPT Γ-point phonons, permittivity and Born charges with their ground state (16 atoms, 72 k-points, 200-point k-mesh for the density and further k-points of its own for the field's response): 6.0 min on 16 vCPUs (AMD EPYC).", "pydefect, finite-size charge corrections, 12 runs: 2 to 3 s each on 4 vCPUs (AMD EPYC), summing to 34 s.", "Its runs, timed or not, include those on the perfect crystal, and the semilocal search for the defect's structures."]}}